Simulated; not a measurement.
{"property": "how strain changes a hop's barrier", "host": "germanium", "formula": "Ge", "defect": "an interstitial Pd", "symbol": "Pd_i", "method": "Plane-wave PAW DFT, in a supercell of 256 sites with one k-point away from Γ, Gaussian smearing of 0.01 eV and no symmetry, at 0 K and without vibrations, dispersion or spin–orbit coupling. The starts are the lowest form and the highest saddle of the lowest path for long-range travel that a search with elastic bands had found in r²SCAN, without strain and with an older build. r²SCAN relaxed the atoms to 0.005 eV/Å without strain, and to 0.01 at each strain of the series. The saddle, to twice those forces, came from a minimum-mode search that tested its curvature and order once but not its ends, and was mostly followed by relaxations across that mode and our own Newton steps along it. HSE06 and PBEsol each moved the atoms again, without strain. Each method has its own lattice and elastic constants, and its cutoff's middle is 450 eV in r²SCAN, 390 eV in HSE06 and 390 eV in PBEsol. Each relaxed cell was searched for lower electronic states. A strained one starts from the unstrained structure and magnetic order, so another form may come lower under strain. Dipoles come from the stress less the perfect supercell's, averaged over the defect's own symmetry.", "known_error": "This kind missed its check against measurements. The main methods missed five measured migration volumes, all small, by 93% of their mean size on average. Only one was in a host with a gap, germanium, where r²SCAN has the right sign but over twice the size. No saddle's anisotropy was checked. A migration volume can depend on the supercell's size, mostly in oxides and Ge. In r²SCAN a larger supercell changed 13 of 77 migration volumes by over 10% and 0.5 Å³, with a median of 19% among those. Ten of them were among the 32 in oxides, and two among the five in Ge.", "definitions": "Strain and stress are positive in tension. The conventional cell's a lies along x and its b in the plane of x and y, and tensors are listed as xx, yy, zz, yz, xz and xy. The elastic dipole is minus the formation energy's slope in the strain, with the atoms' chemical potentials fixed. The relaxation volume is that energy's slope in the pressure, where 1 Å³ is 6.24 meV/GPa. It's the crystal's change of volume at a fixed number of sites. An atom's listed neighbours are only its nearest, and may leave out bonds that are over about a tenth longer. Germanium's gap and conduction edge are taken at L, as in the real crystal, though a method can put Γ lower. The barrier is the saddle's energy over the lowest form's, which needn't lie beside it, and leaves out the defect's formation. The migration dipole is the saddle's less the mean over the lowest form's orientations, and a positive migration volume means that pressure raises the barrier. Under biaxial strain the crystal is a film on the named plane with a free face, and under uniaxial stress a bar along the named direction with free sides, both by linear elasticity. Slopes are for the printed orientation under each equivalent plane or direction. The series takes at each sign the one that lowers the energy most, as if the defect could turn, and does so for the form and the saddle separately, so it gives the easiest copy of this hop, which needn't be enough for long-range travel. The barrier's slopes hold only while a strain splits the lowest form's orientations by less than kT.", "notes": ["In this host relaxation volumes, and the slopes that follow from them, depend on the supercell's size. In r²SCAN a larger supercell changed 9 of 13 tested states' relaxation volumes in this host by 12 to 36%.", "This charge needn't be the stable one at a given Fermi level."], "host_crystal": {"space_group": "Fd-3m", "a_b_c_Å": {"r²SCAN": [5.676, 5.676, 5.676], "HSE06": [5.686, 5.686, 5.686], "PBEsol": [5.676, 5.676, 5.676]}, "volume_per_atom_Å3": {"r²SCAN": 22.86, "HSE06": 22.98, "PBEsol": 22.85}, "bulk_modulus_GPa": {"r²SCAN": 72, "HSE06": 72, "PBEsol": 68}, "elastic_constants_in_r²SCAN_GPa": {"C11": 127, "C12": 44, "C44": 67}, "band_gap_eV": {"r²SCAN": 0.43, "HSE06": 0.74, "PBEsol": 0.09}, "gap_under_pressure_meV_per_GPa": {"r²SCAN": 46.5, "HSE06": 50.6, "PBEsol": 44.1}}, "lowest_form": {"charge": 0, "net_spin_μB": 0, "structure_in_r²SCAN": {"point_group_within_0.04_Å": "3m", "in_words": "One Pd lies between the sites, with 6 Ge at 2.47 to 2.54 Å.", "nearest_atoms_Å": ["Pd 0.00 0.00 0.00", "Ge 0.98 0.98 2.04", "Ge 0.98 -2.04 -0.98", "Ge -2.04 0.98 -0.98", "Ge -0.53 -0.53 -2.43", "Ge 2.43 -0.53 0.53", "Ge -0.53 2.43 0.53"]}, "Bader_charges_and_volumes_in_r²SCAN": "Pd -0.34 e and 19.0 Å³", "elastic_dipole_eV": {"r²SCAN": [6.8, 6.8, 6.8, 0.6, 0.6, -0.6], "HSE06": [6.4, 6.4, 6.4, 0.7, 0.7, -0.7], "PBEsol": [5.8, 5.8, 5.8, 0.6, 0.6, -0.6]}, "relaxation_volume_Å3": {"r²SCAN": 15.2, "HSE06": 14.2, "PBEsol": 13.6}}, "saddle": {"charge": 0, "net_spin_μB": 0, "structure_in_r²SCAN": {"point_group_within_0.04_Å": "mm2", "in_words": "One Pd lies between the sites, with 5 Ge at 2.51 to 2.69 Å and 4 Ge at 2.87 Å.", "nearest_atoms_Å": ["Pd 0.00 0.00 0.00", "Ge -1.32 1.51 -1.51", "Ge -1.32 -1.51 1.51", "Ge 1.63 1.44 1.44", "Ge 1.63 -1.44 -1.44", "Ge -2.69 0.00 0.00", "Ge 0.17 0.02 -2.86", "Ge 0.17 -2.86 0.02", "Ge 0.17 2.86 -0.02", "Ge 0.17 -0.02 2.86"]}, "Bader_charges_and_volumes_in_r²SCAN": "Pd -0.26 e and 18.3 Å³", "elastic_dipole_eV": {"r²SCAN": [5.6, 5.5, 5.5, -1.0, 0.0, 0.0], "HSE06": [5.2, 5.2, 5.2, -0.6, 0.0, 0.0], "PBEsol": [4.9, 4.8, 4.8, -0.8, 0.0, 0.0]}, "relaxation_volume_Å3": {"r²SCAN": 12.3, "HSE06": 11.5, "PBEsol": 11.4}}, "hop": {"largest_moves_between_its_ends": "Pd by (-0.5, -1.4, -1.4) Å", "barrier_eV": {"r²SCAN": 0.09, "HSE06": 0.06, "PBEsol": 0.05}, "migration_dipole_eV": {"r²SCAN": [-1.2, -1.4, -1.4, -1.0, 0.0, 0.0], "HSE06": [-1.2, -1.2, -1.2, -0.6, 0.0, 0.0], "PBEsol": [-0.9, -1.0, -1.0, -0.8, 0.0, 0.0]}, "migration_volume_Å3": {"r²SCAN": -2.9, "HSE06": -2.7, "PBEsol": -2.2}, "slopes_of_the_barrier": {"meV_per_%_of_biaxial_strain": {"(0 0 1), (0 1 0)": {"r²SCAN": 17, "HSE06": 16, "PBEsol": 10}, "(1 0 0)": {"r²SCAN": 18, "HSE06": 16, "PBEsol": 13}}, "meV_per_%_of_strain_under_uniaxial_stress": {"[1 1 0], [1 -1 0], [1 0 -1], [1 0 1]": {"r²SCAN": 8, "HSE06": 8, "PBEsol": 5}, "[0 1 1]": {"r²SCAN": 19, "HSE06": 14, "PBEsol": 15}, "[0 1 -1]": {"r²SCAN": -1, "HSE06": 2, "PBEsol": -3}}}, "classical_rates_with_an_assumed_prefactor_of_1e13_per_s": {"at_400_°C": "A method's barrier is under 3 kT, so such a rate doesn't apply."}}, "agreement_of_the_methods": "Each of the defect's volumes and slopes has 3 methods. Of the 7 that aren't close to zero, they agree on every sign, and their range is a median 29% of the largest size.", "series_in_r²SCAN": {"hydrostatic_pressure": {"volume_change_%": [-1.5, 0.0, 1.5], "pressure_GPa": [1.12, 0.0, -1.04], "lowest_form": {"change_in_formation_energy_meV": [104, 0, -100], "mean_distance_from_Pd_to_its_6_nearest_Ge_Å": [2.502, 2.504, 2.506]}, "saddle": {"change_in_formation_energy_meV": [84, 0, -80], "mean_distance_from_Pd_to_its_5_nearest_Ge_Å": [2.579, 2.585, 2.591]}, "barrier_eV": [0.075, 0.094, 0.114]}, "biaxial_strain_on_(0 0 1)_unless_another_is_named": {"strain_%": [-2.0, -1.0, 0.0, 1.0, 2.0], "stress_GPa": [-3.03, -1.46, 0.0, 1.35, 2.52], "volume_change_per_unit_strain": 1.3, "lowest_form": {"change_in_formation_energy_meV": [179, 89, 0, -88, -174], "mean_distance_from_Pd_to_its_6_nearest_Ge_Å": [2.505, 2.503, 2.504, 2.506, 2.51]}, "saddle": {"plane": ["(1 0 0)", "(1 0 0)", null, "(0 0 1)", "(0 0 1)"], "change_in_formation_energy_meV": [135, 69, 0, -74, -152], "mean_distance_from_Pd_to_its_5_nearest_Ge_Å": [2.585, 2.585, 2.585, 2.591, 2.598]}, "barrier_eV": [0.05, 0.074, 0.094, 0.108, 0.116]}, "uniaxial_stress_along_[1 1 0]_unless_another_is_named": {"strain_%": [-1.0, 0.0, 1.0], "stress_GPa": [-1.42, 0.0, 1.34], "volume_change_per_unit_strain": 0.64, "lowest_form": {"direction": ["[1 1 0]", null, "[1 -1 0]"], "change_in_formation_energy_meV": [36, 0, -49], "mean_distance_from_Pd_to_its_6_nearest_Ge_Å": [2.505, 2.504, 2.507]}, "saddle": {"direction": ["[0 1 1]", null, "[0 1 -1]"], "change_in_formation_energy_meV": [22, 0, -47], "mean_distance_from_Pd_to_its_5_nearest_Ge_Å": [2.576, 2.585, 2.578]}, "barrier_eV": [0.08, 0.094, 0.097]}}, "run_times": ["r²SCAN relaxation and search for lower states of the perfect supercell, in the DFT code (256 atoms): 252 s on 32 vCPUs (AMD EPYC).", "r²SCAN relaxation and search for lower states, in the DFT code (257 atoms): 565 s on 32 vCPUs (Intel Xeon).", "r²SCAN relaxations and searches for lower states under strain of the perfect supercell, in the DFT code, 7 runs (256 atoms): 372 to 753 s each on 32 vCPUs (AMD EPYC).", "r²SCAN relaxations and searches for lower states under strain, in the DFT code (257 atoms): 4,018 s on 32 vCPUs (Intel Xeon).", "r²SCAN saddle search and search for lower states, in the DFT code (257 atoms): 1,635 s on 32 vCPUs (AMD EPYC).", "r²SCAN saddle searches and searches for lower states under strain, in the DFT code (257 atoms): 2,956 s on 32 vCPUs (AMD EPYC).", "HSE06 relaxation and search for lower states of the perfect supercell, in the DFT code (256 atoms): 84 s on one H200.", "HSE06 relaxation and search for lower states, in the DFT code (257 atoms): 96 s on one H200.", "HSE06 saddle search and search for lower states, in the DFT code (257 atoms): 103 s on one H200.", "PBEsol relaxation and search for lower states of the perfect supercell, in the DFT code (256 atoms): 150 s on 32 vCPUs (AMD EPYC).", "PBEsol relaxation and search for lower states, in the DFT code (257 atoms): 448 s on 32 vCPUs (Intel Xeon).", "PBEsol saddle search and search for lower states, in the DFT code (257 atoms): 186 s on 32 vCPUs (AMD EPYC)."]}